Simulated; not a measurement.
{"formula": "ScNi6Cu6", "space_group": "Immm", "property": "optical response and colour of a metal", "method": {"name": "r²SCAN", "program": "dft", "known_error": "In our tests on 21 metals, its reflectance near 633 nm missed the measured one by 4 percentage points in the median, but by 19 to 28 in copper, TiN and AuAl₂, and in an earlier test by 38 in VN."}, "notes": ["The spectrum is that of independent particles, without local fields or spin–orbit coupling. The free electrons' damping isn't calculated, but taken as 0.1 eV. The transitions between bands are smeared by 0.1 eV, and their lifetimes, which would smooth peaks and dips, are left out.", "A reflectance is a flat surface's at normal incidence, and the colour is that of its mirror reflection in daylight. They and ε are means over polarisations. The film is free-standing and has that mean ε, and the sunlight is AM1.5G. The sphere is far smaller than the wavelength, and a value for a range is a mean over photon energy.", "r²SCAN puts the filled d bands of Cu too high, so any transitions from them begin too low, in a true metal by some tenths of an eV.", "The lowest plasmon is taken as the first energy at which ε₁ rises through zero with an ε₂ under 2, or under 5 if that zero is sharp. The strongest peak of energy loss can lie far higher. Over 8 eV ε₁ often grazes zero, so the plasmon can be many eV wide, and another zero could have counted. Its energy hasn't been tested against measurement."], "structure": {"cell": {"a": 4.646, "b": 8.154, "c": 8.158}, "sites": [["Sc", "2a", 0, 0, 0], ["Ni", "4j", 0.5, 0, 0.2181], ["Ni", "8k", 0.25, 0.25, 0.25], ["Cu", "4g", 0, 0.3527, 0], ["Cu", "4h", 0, 0.2867, 0.5], ["Cu", "4i", 0, 0, 0.3492]], "relaxed_in": "r²SCAN", "starting_structure": "a calculated one from the Alexandria database"}, "values": {"unscreened_plasma_energy_of_free_electrons_eV": 4.15, "least_unscreened_plasma_energy_over_polarisations_eV": 3.62, "polarisation_of_plasmon_and_onset": "along a", "lowest_plasmon_eV": 9.23, "interband_onset_eV": null, "reflectance_percent": {"450 nm": 59, "550 nm": 58, "633 nm": 62, "650 nm": 62}, "permittivity_at_633_nm": {"ε1": -7.5, "ε2": 19}, "interband_ε2": {"0.5 eV": 92, "0.75 eV": 59, "1 eV": 40, "1.25 eV": 31, "1.5 eV": 28, "2 eV": 19, "3 eV": 13, "5 eV": 6.7}, "plasmonic_quality_−ε1/ε2_at_633_nm": 0.39, "colour_CIELAB": {"L*": 81, "a*": 3, "b*": 0, "C*": 3}, "sunlight_absorbed_by_an_opaque_piece_percent": 34, "daylight_through_a_10_nm_film_percent": 24, "width_of_hyperbolic_range_eV": 0.0, "absorption_of_a_small_sphere_in_water_um2_per_um3": {"400 to 700 nm": 16, "700 to 1350 nm": 4.4}, "mean_interband_ε2_from_800_to_2500_nm": 46}, "ground_state": {"method": "r²SCAN", "program": "dft", "energy_above_hull_meV_per_atom": 63, "magnetic_order": "none"}, "notes_on_the_results": {"notes": ["The free electrons' plasma energy is 4.15 eV (4.5 along a, 4.3 along b and 3.6 along c). The plasmon is given for light polarised along a, where the crystal conducts best. With the transitions between bands, the lowest plasmon lies at 9.23 eV, where that polarisation's ε₁ rises through zero and ε₂, with the free electrons' part, is 1.9.", "For light polarised along a, the ε₂ of the transitions between bands is already over 1 at 0.3 eV, the lowest energy that is looked at, so no onset is given. A clear window, in which it stays under 1 just above the plasmon, is looked for only where the plasmon lies under 5 eV.", "At 633 nm, depending on the polarisation, it reflects 60% along a, 63% along b and 61% along c, a contrast of 3 points.", "The absorption of a small sphere of it in water has no strong, clear peak between 0.5 and 5 eV, but rises to 76 μm² per μm³ by 5 eV. The sphere's plasmon needs ε₁ near −3.5 and a small ε₂."]}, "run_times": {"this_property": ["r²SCAN single point with independent-particle optics (13 atoms, 384 k-points, 96-point k-mesh for the optics, 204 bands, k·p interpolation between the k-points): 4.0 min on 4 vCPUs (Intel Xeon)."]}}